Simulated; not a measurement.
{"formula": "LiSr2ReO6", "space_group": "I4/m", "property": "spin–orbit splittings at the band edges", "method": {"name": "r²SCAN with spin–orbit coupling", "program": "dft", "known_error": "In our tests on 11 semiconductors with no atom heavier than tellurium, r²SCAN's split-off energies were typically 5% under the measured ones (in Carrier and Wei, arXiv:cond-mat/0403409), while its gaps are usually too narrow, and its spin splittings have had only one test against measurement (Sakano et al., arXiv:1205.3005)."}, "notes": ["The bands, and so the gap, were made self-consistent with spin–orbit coupling, with no atom moved.", "The crystal has an inversion, which with time reversal keeps every level twofold, so no band's spins are split.", "Coordinates of k are in the reciprocal axes of the conventional cell.", "The remaining notes are on the crystal's structure and ground state.", "The gap in r²SCAN is typically 20 to 30% too narrow, by our tests."], "structure": {"cell": {"a": 5.527, "c": 7.969}, "sites": [["Li", "2a", 0, 0, 0], ["Sr", "4d", 0, 0.5, 0.25], ["Re", "2b", 0, 0, 0.5], ["O", "4e", 0, 0, 0.2643], ["O", "8h", 0.2245, 0.3033, 0]], "relaxed_in": "r²SCAN", "starting_structure": "a calculated one from the Materials Project"}, "values": {"r²SCAN_gap_without_the_coupling_eV": 2.34, "r²SCAN_gap_with_the_coupling_eV": 2.31, "valence_top_at": "near k = (0.17, 0.17, 0)", "conduction_bottom_at": "zone-boundary point k = (0.5, 0.5, 0)", "valence_spin_splitting_meV": 0, "valence_spin_splitting_coefficient_α_eV_Å": 0, "conduction_spin_splitting_meV": 0, "conduction_spin_splitting_coefficient_α_eV_Å": 0}, "ground_state": {"method": "r²SCAN", "program": "dft", "energy_above_hull_meV_per_atom": 0, "magnetic_order": "none"}, "notes_on_the_results": {"notes": ["Without the coupling, neither edge is a threefold level that lies clear of the other bands, so no split-off energy is given."]}, "run_times": {"this_property": ["r²SCAN+SOC single point with band energies (10 atoms, 4×4×4 k-mesh, with a search for the band edges over many further k-points): 10 s on 16 vCPUs (AMD EPYC)."]}}